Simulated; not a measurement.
{"formula": "MgAs2S4", "space_group": "C2/m", "property": "band gap under pressure", "method": {"name": "r²SCAN+rVV10, from cells of slightly less and more volume with the shape and atoms relaxed, at 0 K", "program": "dft", "known_error": "In our tests of r²SCAN on nine mostly stiff crystals without moments, the gap's dE/d ln V was on average 1.0 eV from the measured one and its dE/dP 7 meV per GPa, though a soft crystal's error per GPa can be many times that."}, "notes": ["Its molecules, chains or layers are only weakly bound to one another, so the modulus, and any slope per GPa, is rough."], "caution": "The crystal's structure or ground state is in some doubt; see the notes after the results.", "structure": {"cell": {"a": 15.649, "b": 3.544, "c": 5.628, "beta": 103.86}, "sites": [["Mg", "2a", 0, 0, 0], ["As", "4i", 0.3111, 0, 0.8886], ["S", "4i", 0.1486, 0, 0.341], ["S", "4i", 0.4248, 0, 0.2056]], "relaxed_in": "r²SCAN+rVV10", "starting_structure": "a calculated one from the Alexandria database"}, "values": {"gap_slope_with_pressure_meV_per_GPa": -71.5, "gap_slope_with_log_volume_eV": 1.58, "least_direct_gap_slope_with_log_volume_eV": 2.07, "hydrostatic_bulk_modulus_GPa": 22.1}, "ground_state": {"method": "r²SCAN+rVV10", "program": "dft", "energy_above_hull_meV_per_atom": 53, "band_gap_eV": 0.65, "magnetic_order": "none"}, "notes_on_the_results": {"notes": ["With 2% less and more volume (steps of 0.02 in ln V), and the shape and atoms relaxed, the pressure changes by +0.48 and −0.40 GPa, which is a bulk modulus of 22.1 GPa. Each 1% of volume changes a by 0.37%, b by 0.03% and c by 0.62%, and the angles too.", "The r²SCAN+rVV10 gap changes by −31 meV when squeezed and by +32 meV when stretched, so dE/d ln V is 1.58 eV and dE/dP is −71.5 meV per GPa.", "The least direct gap changes by −42 meV when squeezed and by +40 meV when stretched, so its dE/d ln V is 2.07 eV and its dE/dP is −93.6 meV per GPa.", "The remaining notes are on the crystal's structure and ground state.", "At its size, the gap in r²SCAN+rVV10 is typically 20 to 40% too narrow, by our tests, and can be under half the real one."]}, "run_times": {"this_property": ["r²SCAN+rVV10 relaxation in a fixed cell, 9 runs (7 atoms, 288 k-points): from 7 s (1 step) to 16 s (6 steps) on 16 vCPUs (AMD EPYC), summing to 1.9 min.", "r²SCAN+rVV10 single point with band energies, 3 runs (7 atoms): from 9 s (160 k-points, bands at 58 k-points) to 15 s (150 k-points, bands at 75 k-points) on 4 vCPUs (AMD EPYC), summing to 34 s.", "Together these used 32 vCPU-minutes."]}}